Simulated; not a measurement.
{"formula": "SrZnO2", "space_group": "Pnma", "property": "thermal expansion", "method": {"name": "the quasi-harmonic approximation to first order (Grüneisen's relation), by finite displacements in r²SCAN", "program": "The DFT code for the forces and stresses, with our own scripts for the phonons and their sums", "known_error": "In our test of r²SCAN on 31 insulators without moments, mostly simple and all bonded in three dimensions, the mean coefficient near 300 K was typically 9% from the measured one, and nine in ten were within 20%, while the seven whose axes were compared, all uniaxial, were typically 1 × 10⁻⁶/K off along an axis and 4 at worst, which a crystal that expands more may exceed."}, "notes": ["The phonons are frozen waves at 6 special wavevectors, in supercells of up to 64 atoms, with the crystal pulled and pushed by up to 0.8%.", "The modes and the stiffness are kept as at 0 K, so above 300 K a real crystal's coefficient usually rises further than these do.", "The full quasi-harmonic approximation, which lets the crystal soften as it swells and here, as a simplification, takes each frequency as a straight line in the strain, tends to overshoot in insulators.", "The middle third of the modes may mix unlike ones, so its mean frequency may be that of none of them.", "The listed modes are at the volume of 0 K, and their Grüneisen parameters are for pressure from all sides. A single mode's is less sure than a group's, above all at a low frequency.", "Left out are defects, melting and other changes of phase, and any anharmonicity beyond the modes' shift with strain.", "A mean coefficient is over the directions, and at one temperature unless a range is named. The bulk moduli are Reuss's bound. Those at 0 and 300 K are the static lattice's at those temperatures' volumes, so they have only the softening that comes from swelling. The modes are grouped by frequency, and their Grüneisen parameters are weighted by heat capacity. Those, the thermal pressures and any compliances are at the volume of 0 K with zero-point motion, and the mean coefficient is the thermal pressure over three times the modulus there.", "Wavevectors q are in the reciprocal axes of the conventional cell.", "The remaining notes are on the crystal's structure and ground state.", "The gap in r²SCAN is typically 20 to 30% too narrow, by our tests."], "caution": "Some of these results are doubtful; see the notes after them.", "structure": {"cell": {"a": 5.818, "b": 3.337, "c": 11.331}, "sites": [["Sr", "4c", 0.1924, 0.25, 0.131], ["Zn", "4c", 0.2934, 0.25, 0.8688], ["O", "4c", 0.0489, 0.25, 0.7418], ["O", "4c", 0.2619, 0.25, 0.4585]], "relaxed_in": "r²SCAN", "starting_structure": "a measured one from the Crystallography Open Database"}, "values": {"mean_linear_expansion_at_300_K_1e-6_per_K": 11.3, "expansion_by_axis_at_300_K_1e-6_per_K": {"a": 8.3, "b": 11.2, "c": 14.5}, "thermal_pressure_by_axis_at_300_K_MPa_per_K": {"a": 2.8, "b": 3.8, "c": 4.0}, "compliances_at_0_K_per_TPa": {"S11": 6.89, "S22": 5.23, "S33": 5.96, "S12": -1.2, "S13": -1.54, "S23": -1.35}, "mean_linear_expansion_by_temperature_1e-6_per_K": {"100 K": 5.9, "200 K": 9.8, "300 K": 11.3, "400 K": 12.1, "500 K": 12.4, "700 K": 12.8, "1000 K": 13.0, "1300 K": null}, "mean_linear_expansion_from_300_to_1000_K_1e-6_per_K": 12.6, "fully_quasi_harmonic_expansion_at_300_K_1e-6_per_K": 11.8, "mean_gruneisen_parameter_at_300_K": 1.35, "mean_frequency_by_third_of_the_modes_cm-1": {"lowest": 121, "middle": 227, "highest": 452}, "gruneisen_parameter_by_third_of_the_modes": {"lowest": 1.4, "middle": 1.3, "highest": 1.4}, "part_of_mean_expansion_by_third_of_the_modes_1e-6_per_K": {"lowest": 4.5, "middle": 3.7, "highest": 3.1}, "thermal_pressure_at_300_K_MPa_per_K": 3.4, "zero_point_swelling_percent_of_volume": 0.74, "volume_at_300_K_Å3_per_atom": 13.94, "density_at_300_K_g_per_cm3": 5.51, "static_bulk_modulus_GPa": 103, "bulk_modulus_at_0_K_GPa": 101, "bulk_modulus_at_300_K_GPa": 99, "heat_capacity_at_constant_pressure_at_300_K_J_per_K_mol_atoms": 21.6, "specific_heat_at_300_K_J_per_g_K": 0.467, "calculated_wavevectors": [{"at": "q = (0, 0, 1/2)", "percent_of_zone": 12.5, "modes_as_cm-1_and_gruneisen_parameter": [[30, -2.0], [30, -2.0], [48, 2.5], [48, 2.5], [87, 1.3], [87, 1.3], [105, 2.2], [105, 2.2], [111, 2.5], [111, 2.5], [119, 0.9], [119, 0.9], [130, 1.9], [130, 1.9], [131, 1.1], [131, 1.1], [145, 1.3], [145, 1.3], [180, 0.62], [180, 0.62], [188, 0.8], [188, 0.8], [219, 2.09], [219, 2.09], [225, 1.52], [225, 1.52], [237, 1.8], [237, 1.8], [242, 2.18], [242, 2.18], [257, 1.75], [257, 1.75], [299, 0.49], [299, 0.49], [381, 1.42], [381, 1.42], [425, 1.89], [425, 1.89], [438, 1.82], [438, 1.82], [450, 1.26], [450, 1.26], [485, 1.05], [485, 1.05], [498, 1.05], [498, 1.05], [650, 0.86], [650, 0.86]]}, {"at": "q = (1/2, 0, 1/2)", "percent_of_zone": 12.5, "modes_as_cm-1_and_gruneisen_parameter": [[75, 0.9], [75, 0.9], [83, 1.8], [83, 1.8], [91, 1.8], [91, 1.8], [103, 1.1], [103, 1.1], [121, 1.2], [121, 1.2], [124, 1.5], [124, 1.5], [134, 1.4], [134, 1.4], [135, 1.6], [135, 1.6], [147, 1.1], [147, 1.1], [165, 1.6], [165, 1.6], [216, 1.06], [216, 1.06], [222, 1.54], [222, 1.54], [230, 2.12], [230, 2.12], [232, 2.13], [232, 2.13], [246, 0.54], [246, 0.54], [258, 1.36], [258, 1.36], [331, 1.86], [331, 1.86], [340, 1.56], [340, 1.56], [423, 1.14], [423, 1.14], [430, 1.92], [430, 1.92], [434, 1.78], [434, 1.78], [439, 1.12], [439, 1.12], [601, 0.82], [601, 0.82], [603, 0.86], [603, 0.86]]}, {"at": "q = (0, 1/4, 1/2)", "percent_of_zone": 25.0, "modes_as_cm-1_and_gruneisen_parameter": [[69, 1.6], [69, 1.6], [90, 0.8], [90, 0.8], [112, 2.2], [112, 2.2], [124, 1.8], [124, 1.8], [136, 1.5], [136, 1.5], [140, 1.4], [140, 1.4], [160, 1.4], [160, 1.4], [167, 1.2], [167, 1.2], [178, 1.06], [178, 1.06], [184, 0.43], [184, 0.43], [189, 1.13], [189, 1.13], [209, 1.14], [209, 1.14], [231, 1.42], [231, 1.42], [245, 2.03], [245, 2.03], [264, 1.66], [264, 1.66], [289, 0.68], [289, 0.68], [304, 1.64], [304, 1.64], [354, 1.78], [354, 1.78], [383, 1.45], [383, 1.45], [428, 1.22], [428, 1.22], [482, 1.24], [482, 1.24], [490, 1.34], [490, 1.34], [538, 1.23], [538, 1.23], [632, 0.89], [632, 0.89]]}, {"at": "q = (1/2, 1/4, 1/2)", "percent_of_zone": 25.0, "modes_as_cm-1_and_gruneisen_parameter": [[88, 1.4], [88, 1.4], [105, 0.9], [105, 0.9], [109, 1.9], [109, 1.9], [113, 1.4], [113, 1.4], [136, 1.1], [136, 1.1], [137, 1.1], [137, 1.1], [157, 1.3], [157, 1.3], [158, 0.9], [158, 0.9], [185, 1.44], [185, 1.44], [187, 1.51], [187, 1.51], [212, 0.69], [212, 0.69], [221, 1.18], [221, 1.18], [227, 0.99], [227, 0.99], [233, 1.3], [233, 1.3], [283, 1.69], [283, 1.69], [284, 1.72], [284, 1.72], [329, 1.63], [329, 1.63], [333, 1.53], [333, 1.53], [396, 1.31], [396, 1.31], [403, 1.38], [403, 1.38], [487, 1.47], [487, 1.47], [490, 1.45], [490, 1.45], [591, 0.87], [591, 0.87], [593, 0.91], [593, 0.91]]}, {"at": "q = (0, 1/2, 1/2)", "percent_of_zone": 12.5, "modes_as_cm-1_and_gruneisen_parameter": [[102, 3.4], [102, 3.4], [117, 2.6], [117, 2.6], [119, 2.4], [119, 2.4], [122, 1.9], [122, 1.9], [126, 0.5], [126, 0.5], [152, 0.2], [152, 0.2], [182, 0.95], [182, 0.95], [184, 0.6], [184, 0.6], [197, 1.01], [197, 1.01], [210, 1.15], [210, 1.15], [212, 0.95], [212, 0.95], [222, 0.95], [222, 0.95], [231, 0.54], [231, 0.54], [238, 0.94], [238, 0.94], [261, 2.37], [261, 2.37], [307, 1.06], [307, 1.06], [318, 2.12], [318, 2.12], [345, 1.38], [345, 1.38], [384, 1.55], [384, 1.55], [404, 1.23], [404, 1.23], [481, 1.06], [481, 1.06], [509, 1.48], [509, 1.48], [545, 1.26], [545, 1.26], [621, 0.91], [621, 0.91]]}, {"at": "q = (1/2, 1/2, 1/2)", "percent_of_zone": 12.5, "modes_as_cm-1_and_gruneisen_parameter": [[92, 2.2], [92, 2.2], [92, 2.2], [92, 2.2], [122, 2.1], [122, 2.1], [122, 2.1], [122, 2.1], [146, 0.3], [146, 0.3], [146, 0.3], [146, 0.3], [172, 0.7], [172, 0.7], [172, 0.7], [172, 0.7], [200, 1.27], [200, 1.27], [200, 1.27], [200, 1.27], [227, 0.65], [227, 0.65], [227, 0.65], [227, 0.65], [238, 1.22], [238, 1.22], [238, 1.22], [238, 1.22], [297, 2.15], [297, 2.15], [297, 2.15], [297, 2.15], [333, 1.11], [333, 1.11], [333, 1.11], [333, 1.11], [392, 1.41], [392, 1.41], [392, 1.41], [392, 1.41], [502, 1.42], [502, 1.42], [502, 1.42], [502, 1.42], [585, 0.95], [585, 0.95], [585, 0.95], [585, 0.95]]}]}, "measured": ["Measured: volume 13.90 Å³/atom (diffraction)."], "ground_state": {"method": "r²SCAN", "program": "dft", "energy_above_hull_meV_per_atom": 0, "magnetic_order": "none"}, "notes_on_the_results": {"notes": ["As a check, a set that samples the zone more coarsely (one special wavevector, in a supercell of 64 atoms) gives a mean coefficient of 11.4 × 10⁻⁶/K and a mean Grüneisen parameter of 1.35. Along an axis the two sets' coefficients differ by up to 0.5 × 10⁻⁶/K. Both sets were chosen by the learned potentials PET-OMAD and PET-MAD, which give 9.4 and 11.9 × 10⁻⁶/K for the mean coefficient, on structures that the potentials relaxed and DFT didn't.", "By 1300 K its length along an axis has changed by over 1.7%, beyond which this first-order theory isn't trusted. At face value, and if the crystal stays solid, its mean coefficient is 13.1 × 10⁻⁶/K at 1300 K, which isn't counted as a result.", "In the coarser set of wavevectors, the Grüneisen parameters of the groups of modes differ by up to 0.07, and their mean frequencies by up to 3%.", "Modes with a negative Grüneisen parameter cancel under 1% of what the rest adds to the mean coefficient. In the coarser set that share is 0%.", "In DFT the crystal has no imaginary mode at the wavevectors that were calculated for these numbers, near the volume that zero-point motion gives it. It is stable throughout the zone in the learned potentials PET-OMAD, PET-MAD and PET-OMat, on structures that the potentials relaxed and DFT didn't.", "A separate calculation of its harmonic spectrum, by frozen waves, found no imaginary mode at its own wavevectors.", "The remaining notes are on the crystal's structure and ground state.", "Learned potentials relaxed some other structures of this formula and put them higher, and DFT didn't calculate them, so one may still be lower."]}, "run_times": {"this_property": ["The learned potential PET-OMAD, relaxation, and quasi-harmonic phonons in supercells (16-atom unit cell): 3.0 min on 4 vCPUs (AMD EPYC).", "The learned potential PET-MAD, relaxation, and quasi-harmonic phonons in supercells (16-atom unit cell): 4.8 min on 4 vCPUs (AMD EPYC).", "The learned potential PET-OMat, relaxation, and quasi-harmonic phonons in supercells (16-atom unit cell): 3.0 min on 4 vCPUs (AMD EPYC).", "r²SCAN single point, 32 runs (16 atoms, 96 k-points): 13 to 18 s each on 4 vCPUs, summing to 7.9 min.", "r²SCAN single point, 240 runs: from 12 s (32 atoms, 32 k-points) to 50 s (64 atoms, 18 k-points) on 16 vCPUs (AMD EPYC), summing to 92 min.", "Together these used 26 vCPU-hours."]}}